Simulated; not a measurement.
{"formula": "Hf7TiO16", "space_group": "P-1", "property": "refractive index and optical absorption", "method": {"name": "r²SCAN by independent particles, moved to HSE06's gap, without excitons, local fields, phonons or spin–orbit coupling", "program": "dft", "known_error": "In our tests on 54 crystals with direct gaps over 1.2 eV, it missed the refractive index measured below the gap by 3% on average, while Abbe numbers were about a quarter too high, and absorption near the edge was often only half the measured."}, "notes": ["The onsets share the error of HSE06's gap. In our tests on 35 oxides of early transition metals to which it gave over 4 eV, HSE06's gap was always wider than the measured one, mostly an edge of absorption, by 1.0 eV on average.", "The remaining notes are on the crystal's structure and ground state.", "In a wide-gap oxide of Ti, V, Nb, Ta, Mo or W, the gap in r²SCAN is typically 0 to 15% below the measured edge of absorption, by our tests."], "structure": {"cell": {"a": 8.411, "b": 8.476, "c": 9.424, "alpha": 111.07, "beta": 107.69, "gamma": 104.98}, "sites": [["Hf", "2i", 0.1209, 0.3688, 0.0363], ["Hf", "2i", 0.124, 0.8671, 0.5358], ["Hf", "2i", 0.1643, 0.1606, 0.2839], ["Hf", "2i", 0.3313, 0.8396, 0.2135], ["Hf", "2i", 0.3337, 0.3446, 0.7198], ["Hf", "2i", 0.3742, 0.1289, 0.9658], ["Hf", "2i", 0.3745, 0.6322, 0.4668], ["Ti", "2i", 0.1717, 0.6536, 0.778], ["O", "2i", 0.0878, 0.8821, 0.1413], ["O", "2i", 0.0891, 0.3914, 0.6436], ["O", "2i", 0.0993, 0.3963, 0.266], ["O", "2i", 0.1119, 0.9006, 0.7664], ["O", "2i", 0.1325, 0.0999, 0.4898], ["O", "2i", 0.1333, 0.595, 0.9847], ["O", "2i", 0.2387, 0.6975, 0.6185], ["O", "2i", 0.244, 0.2041, 0.1148], ["O", "2i", 0.2573, 0.7997, 0.391], ["O", "2i", 0.2608, 0.303, 0.8926], ["O", "2i", 0.3617, 0.8979, 0.0081], ["O", "2i", 0.3671, 0.4058, 0.5154], ["O", "2i", 0.3897, 0.1007, 0.7346], ["O", "2i", 0.3894, 0.6017, 0.2362], ["O", "2i", 0.4049, 0.6212, 0.8593], ["O", "2i", 0.4131, 0.1202, 0.3599]], "relaxed_in": "r²SCAN", "starting_structure": "an ordered model of a disordered alloy, made by putting other elements into a structure from the Materials Project or the Crystallography Open Database and relaxing it with the learned potential PET-OMat"}, "values": {"refractive_index_at_long_wavelengths": 2.1, "electronic_permittivity": 4.42, "refractive_index_at_589_nm": 2.14, "refractive_index_at_589_nm_by_polarisation": {"at 44° from c": 2.09, "at 39° from a": 2.16, "at 35° from b": 2.17}, "birefringence_at_long_wavelengths": 0.071, "birefringence_at_589_nm": 0.078, "abbe_number": 40, "onset_of_direct_absorption_at_1_per_μm_eV": 4.65, "onset_above_band_gap_eV": 0.08, "onset_of_direct_absorption_at_10_per_μm_eV": 5.14, "direct_absorption_at_589_nm_per_μm": 0, "efficiency_of_an_ideal_solar_cell_0.5_μm_thick_by_direct_absorption_percent": 0.0}, "ground_state": {"method": "r²SCAN", "program": "dft", "energy_above_hull_meV_per_atom": 16, "magnetic_order": "none"}, "notes_on_the_results": {"notes": ["Every transition is moved up by 1.27 eV, which makes the least direct gap 4.61 eV, as in HSE06. The band gap in HSE06 is 4.57 eV, and without phonons nothing is absorbed between the two.", "The transition across r²SCAN's least direct gap, at Γ, is forbidden or nearly so: its Kane energy 2|p|²/m is under 0.01 eV. The first transition at that point whose mean Kane energy is 1 eV or more lies 2.41 eV higher.", "Some polarisation reaches 1 per μm at 4.63 eV, and at 4.76 eV all of them do, a spread of 0.13 eV. The first polarisation lies at 51° from a and the last at 46° from b, 69° apart."]}, "run_times": {"this_property": ["HSE06 single point with band energies (48 atoms, 12 k-points, bands at 6 k-points): 60 s on 32 vCPUs (AMD EPYC).", "r²SCAN single point with independent-particle optics, 2 runs (48 atoms, 36 k-points): 52 s (1 k-point for the optics, 150 empty bands) and 26 min (205 empty bands) on 16 vCPUs (AMD EPYC).", "Together these used 7.6 vCPU-hours."]}}